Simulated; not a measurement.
{"formula": "Hf6RuBi2", "space_group": "P-62m", "property": "relaxed structure and formation energy", "method": {"name": "r²SCAN", "program": "our DFT code", "known_error": "On compounds other than oxides and halides in our tests, it missed measured formation enthalpies by 0.06 eV per atom and volumes by 1.6% on average. Its competing phases and elements may have used any of our builds. Put on one zero, their energies agreed within 0.13 meV per atom in nine of ten, but about one magnetic run in fifty ended in another state."}, "notes": ["A learned potential took the relaxation's first steps, and DFT finished it. No distortion of lower symmetry was looked for, except any that an order of spins or orbitals brings, so the crystal may be unstable against one.", "The values with spin–orbit coupling rest on a further run, with no atom moved. All the others leave it out. In our tests on six compounds, our DFT code and VASP differed by 0.01 eV per atom on average in the coupling's effect on the formation energy.", "The hull is built from a list of measured and predicted phases of these elements, in the same method. Most of those were relaxed by a learned potential and then loosely by DFT, which in a few left the potential's cell as it was.", "In our tests the cohesive energies of 22 transition metals missed by 0.4 eV per atom on average, and a compound carries its elements' errors in proportion.", "Without spin–orbit coupling, which lowers free atoms of Tl, Pb, Bi and Po, the cohesive energy is too high.", "The states at the Fermi level are averaged over about 0.1 eV.", "A label such as Hf1 counts that element's sites, in the structure's order.", "The formation energy is relative to hcp Hf, hcp Ru and rhombohedral Bi.", "Our list of phases has no other structure of this formula, so none was compared."], "structure": {"cell": {"a": 7.907, "c": 3.627}, "sites": [["Hf", "3f", 0.3906, 0, 0], ["Hf", "3g", 0.7564, 0, 0.5], ["Ru", "1a", 0, 0, 0], ["Bi", "2d", "1/3", "2/3", 0.5]], "relaxed_in": "r²SCAN", "before_relaxation": {"source": "a calculated one from the Alexandria database", "space_group": "P-62m", "cell": {"a": 7.963, "c": 3.62}, "sites": [["Hf", "3f", 0.3884, 0, 0], ["Hf", "3g", 0.7551, 0, 0.5], ["Ru", "1a", 0, 0, 0], ["Bi", "2d", "1/3", "2/3", 0.5]]}}, "values": {"formation_energy_eV_per_atom": -0.311, "energy_above_hull_meV_per_atom": 22, "cohesive_energy_eV_per_atom": 5.76, "band_gap_eV": 0.0, "states_at_fermi_level_per_eV_per_atom": 0.6, "unenhanced_sommerfeld_coefficient_mJ_per_K2_per_mol_of_atoms": 1.42, "density_g_per_cm3": 13.44, "volume_Å3_per_atom": 21.82, "magnetic_order": "none", "formation_energy_with_spin_orbit_eV_per_atom": -0.295, "band_gap_with_spin_orbit_eV": 0.0, "states_at_fermi_level_with_spin_orbit_per_eV_per_atom": 0.62, "dimensions_of_bonding": 3, "is_polar": false, "nearest_neighbours_Å": {"Hf–Ru": 2.65, "Hf–Bi": 3.04}, "neighbours": {"Hf1": "4 Bi at 3.04 Å, 1 Ru at 3.09 Å and 8 Hf (4 at 3.25, 2 at 3.41 and 2 at 3.63 Å)", "Hf2": "2 Ru at 2.65 Å (87° apart), 2 Bi at 3.05 Å and 10 Hf at 3.25 to 3.63 Å", "Ru": "9 Hf (6 at 2.65 and 3 at 3.09 Å)", "Bi": "9 Hf (6 at 3.04 and 3 at 3.05 Å) and 2 Bi at 3.63 Å"}, "shortest_distances_of_other_pairs_Å": {"Ru–Ru": 3.63}, "lowest_mixture_of_other_formulas": [{"formula": "Hf2Bi", "space_group": "C2/m", "share_of_atoms": 0.667, "formation_energy_eV_per_atom": -0.212, "structure_is_from": "the Materials Project"}, {"formula": "HfRu", "space_group": "Pm-3m", "share_of_atoms": 0.222, "formation_energy_eV_per_atom": -0.864, "structure_is_from": "the Materials Project"}, {"formula": "Hf", "share_of_atoms": 0.111}], "energy_above_that_mixture_meV_per_atom": 22}, "notes_on_the_results": {"notes": ["No lower state came from starting with parallel spins."]}, "run_times": {"relaxation_and_ground_state": ["The learned potential PET-MAD, first guess at the structure, which DFT may not use (9 atoms): 14 s on 4 vCPUs (Intel Xeon).", "Our DFT code, r²SCAN single point, 5 runs (9 atoms): from 25 s (250 k-points, light settings) to 57 s (686 k-points) on 4 vCPUs (Intel Xeon), summing to 3.7 min.", "Our DFT code, r²SCAN relaxation (9 atoms, 250 k-points, 6 steps): 45 s on 4 vCPUs (Intel Xeon).", "Our DFT code, r²SCAN single point with band energies (9 atoms, 275 k-points, bands at 132 k-points): 15 s on 16 vCPUs (AMD EPYC).", "Our DFT code, r²SCAN single point with density of states (9 atoms, 128 k-points, 1,024-point k-mesh for the density of states): 47 s on 4 vCPUs (Intel Xeon).", "Our DFT code, r²SCAN+SOC single point with density of states (9 atoms, 128 k-points, 1,024-point k-mesh for the density of states): 27 s on 16 vCPUs (AMD EPYC).", "Together these used 33 vCPU-minutes."]}}